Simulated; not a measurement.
{"formula": "MgHf4Zr5", "space_group": "P4/mmm", "property": "Bader charges", "method": {"name": "r²SCAN, with Bader's analysis of the density", "program": "our DFT code", "known_error": "In our tests on over 100 crystals, our DFT code's and VASP's mean charges of an element differed by 0.01 e in the median, and by about 0.3 e at most, in perchlorates, where our DFT code's match a calculation with all the electrons."}, "notes": ["Sites are numbered by element in the order of the structure's list, and are given only where an element's atoms differ by 0.05 e or more.", "A Bader charge is not an oxidation state: in a salt it's usually smaller, and in an alloy it also counts how the atoms share the space.", "Our own script averages the atoms' charges, and gives any maximum of the density on a bond between two like atoms of a non-metal or metalloid to those atoms.", "Electrons between the atoms, as in an electride, count as an atom's unless the density has a maximum there.", "The values leave out spin–orbit coupling."], "values": {"mean_charges_e": {"Mg": 0.96, "Hf": -0.24, "Zr": 0.0}, "charges_of_unlike_sites_e": {"Hf1": -0.16, "Hf2": -0.32, "Zr1": 0.33, "Zr2": -0.44, "Zr3": 0.28}, "mean_basin_volumes_Å3": {"Mg": 11.9, "Hf": 24.3, "Zr": 24.1}}, "structure": {"cell": {"a": 3.172, "c": 22.815}, "sites": [["Mg", "1a", 0, 0, 0], ["Hf", "2g", 0, 0, 0.2015], ["Hf", "2g", 0, 0, 0.401], ["Zr", "1d", 0.5, 0.5, 0.5], ["Zr", "2h", 0.5, 0.5, 0.1059], ["Zr", "2h", 0.5, 0.5, 0.3016]], "relaxed_in": "r²SCAN", "starting_structure": "a calculated one from the Alexandria database"}, "ground_state": {"method": "r²SCAN", "program": "our DFT code", "energy_above_hull_meV_per_atom": 73, "magnetic_order": "none"}, "run_times": {"this_property": ["Our DFT code, r²SCAN single point with Bader charges (10 atoms, 484 k-points): 63 s on 4 vCPUs (AMD EPYC)."]}}